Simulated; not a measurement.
{"formula": "MgRuSi4", "space_group": "I4/mcm", "property": "orbital make-up of the electronic states", "method": {"name": "r²SCAN, with Löwdin's projections of the states", "program": "our DFT code", "known_error": "In our tests on 61 crystals, our DFT code and VASP agreed within 0.05 eV on a centre and 1 point on a share nine times in ten, but another choice of orbitals often changes a share by 10 to 60% of itself, and typically moves a centre by 0.1 eV, or by 0.3 for an early metal's d and 0.7 for a metal's p."}, "notes": ["Our DFT code projects the states on free atoms' orbitals, made orthogonal by Löwdin's method, and our own script averages over energy, so counts and shares are approximate.", "A shell's centre is the mean energy of the middle 80% of its filled states, over all its element's atoms, and its marks are the means around their 10% and 90% points. Its count includes its share of the bonds, so a formally empty shell has one too.", "Energies are from the Fermi level, and states are counted down to −12 eV, or −17 for Si 3p. A shell may have gaps between its marks, so its centre is a mean and needn't be a level. Weight in a distant band can pull a mark far out, and the centre too.", "Densities of states are of both spins, and are converged to about 5%, except beside narrow peaks and in dips. Those at the Fermi level are averaged over about 0.1 eV, so beside a steep edge they take in its tail.", "The rest of the states lies in shells that aren't named, such as most elements' outer s, or in no orbital, as between the atoms. Most metals' empty p shells aren't projected on, so their neighbours' counts and shares take in part of that weight."], "values": {"filled_shells": {"Ru 4d": {"electrons_per_atom": 7.6, "centre_eV": -3.83, "lower_mark_eV": -6.7, "upper_mark_eV": -1.9}, "Si 3p": {"electrons_per_atom": 2.8, "centre_eV": -4.33, "lower_mark_eV": -9.6, "upper_mark_eV": -1.3}}, "states_at_the_fermi_level_per_eV_per_atom": 0.13, "mean_states_per_eV_per_atom_in_ranges_from_the_fermi_level": {"−1.5 to 0 eV": 0.25, "−0.3 to 0 eV": 0.15, "0 to 0.3 eV": 0.12, "0 to 1.5 eV": 0.29}, "shares_at_the_fermi_level_percent": {"Si 3p": 58, "Ru 4d": 16, "the rest": 26}, "states_at_the_fermi_level_per_eV_per_atom_of_its_element": {"Ru 4d": 0.12, "Si 3p": 0.11}}, "structure": {"cell": {"a": 5.971, "c": 10.435}, "sites": [["Mg", "4c", 0, 0, 0], ["Ru", "4a", 0, 0, 0.25], ["Si", "16l", 0.1421, 0.6421, 0.151]], "relaxed_in": "r²SCAN", "starting_structure": "a calculated one from the Alexandria database"}, "ground_state": {"method": "r²SCAN", "program": "our DFT code", "energy_above_hull_meV_per_atom": 135, "magnetic_order": "none"}, "notes_on_the_results": {"notes": ["Within 1.5 eV of the Fermi level the density of states, per eV and atom and averaged over about 0.1 eV, is highest (0.52) at the lower end of that range. Within 1.5 eV of the Fermi level it is lowest (0.11) at +0.10 eV."]}, "run_times": {"this_property": ["Our DFT code, r²SCAN single point with density of states (12 atoms, 7×7×7 k-mesh, 13×13×13 k-mesh for the density of states): 11 s on 16 vCPUs (AMD EPYC)."]}}